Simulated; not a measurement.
{"property": "capture of carriers at a defect's level", "host": "diamond", "formula": "C", "space_group": "Fd-3m", "defect": "Ge on a site of C next to an interstitial C", "symbol": "Ge_C–C_i", "level": "(-1/-2)", "method": "Every value is calculated by DFT, and not measured, in our plane-wave PAW DFT code. Each is under its method's name: the screened hybrid HSE06; DD-r²SCAN, which is r²SCAN with a share of 1/ε∞ = 0.173 of unscreened exact exchange; the middle-range hybrid HISS; or plain r²SCAN, whose gap is too narrow. The cell has 216 sites, on r²SCAN's lattice, with a shifted 2×2×2 k-mesh and smooth cutoffs centred on 390 eV (HSE06, DD-r²SCAN, HISS and r²SCAN). Each charge's start came from a search of many sites, shapes and spins in r²SCAN and HSE06, on an earlier build, or from further HSE06 relaxations that bettered it. HSE06 relaxed those starts. To find two states that a downhill path joins, one charge's structure is then given the other charge and relaxed. Each method relaxed both states at those spins, and followed each along the line through the minima, with closed shells kept unpolarised. Lower electronic states were searched for at both minima's structures, and not at the other points. The points take a looser SCF tolerance than the default, which moved a test's energy by under 0.2 meV. Where the carrier leaves its orbital on the defect, the difference of the two curves is extended as a straight line. Levels have Kumagai and Oba's correction (Phys. Rev. B 89, 195205), and count from that method's own band edges. Cross-sections follow Alkauskas, Yan and Van de Walle (Phys. Rev. B 90, 075202), on each method's anharmonic curves. All take HSE06's electron–phonon coupling with the bands within 26 meV of the edge, uncorrected for the cell's charge, and a point charge's Sommerfeld factor at HSE06's harmonic mean mass. That analysis is by our own code. There is no spin–orbit coupling, dispersion term, vibrational entropy or narrowing of the gap by vibrations.", "lab_check": {"result": "This kind missed most of the marks that were set before it was compared with measurements. Only its levels passed. The figures are HSE06's, mostly for Si, Ge and GaN, and no gate oxide or silicon nitride was checked.", "levels": "Passed in HSE06 and DD-r²SCAN, and missed in the other two. 55 of 57 were found, and missed by 0.13 eV on average (10% of the gap), and by up to 0.67. DD-r²SCAN's missed by 0.13, HISS's by 0.18 and r²SCAN's by 0.28. Differences within a host missed by 0.14 eV, which is 90% of their mean size, though those over 0.2 eV had the right sign in 93% of pairs. The only three in oxides (Ga₂O₃ and ZnO) were all about 0.4 eV too shallow (34 to 71% of their depth). HSE06's gaps of GaN and AlN are 8% too narrow, and the other hybrids' 5 to 16% too wide. Oxides' gaps may be further off.", "relaxation_energies": "Missed. 20 were too large by 0.17 eV on average (53% of the measured mean), as an offset and not a factor, and the other hybrids' were larger still. In GaN about 0.07 eV of that comes from how the measured ones are defined. Changes within a host were good to 28%, and those over 0.1 eV had the right sign in 96% of pairs. Ten phonon energies were 37% too low, largely as they leave out the ions beyond the cell.", "light": "Missed. All 16 energies were too low, by 0.45 eV on average (17%; DD-r²SCAN's missed by 12% and HISS's by 11%) and by up to 1.3 in ZnO, though changes over 0.2 eV within a host all had the right sign. Ten widths in GaN were within 11% on average, but their order was unreliable.", "cross_sections": "Missed badly. 30 of 44 got a value. The 16 that release under three times their relaxation energy were off by a median factor of 10, and by up to 10⁵. The other 14 were off by a median factor of about 6,000, and by up to 10¹⁰ or more, nearly all too low, as were all 7 at attractive centres.", "barriers": "Missed. The cross-sections' own had a value for only 11, which missed by 0.02 eV on average, or as much as their size. Of the 16 classical barriers on the curves, 8 were under 0.1 eV, and the rest were 0.12 to 2.3 eV. So a high barrier or a small cross-section here doesn't show that the real capture is slow."}, "known_error": "A random sample, of 69 levels of 25 defects, was repeated in HSE06 in a cell about twice as large, at one k-point. In gaps over 2 eV the levels moved by 0.3% of the gap on average, the relaxation energies by 1.5% of their mean and the barriers by 5% of theirs. In narrower gaps those were 1.3%, 7% and 27%, the last mostly in a few cases. Cross-sections typically moved under twofold, but at worst by over 10⁵ (in Ge). By the later, fuller set of those repeats, about one in nine distances between the minima, and one in seven Huang–Rhys factors, moved by 10% or more. Searching 26 crossings in all coordinates changed their barriers by about 20% of their mean, and lowered 5 by over 0.1 eV. In a small cell, VASP's HSE06 repeated 172 sums of the two relaxation energies to 0.3% of their mean in the wider gaps, and to 0.5% in the narrower. In one more it ended in another electronic state, and was 55% higher. A barrier that rests on an extended curve is rough. Searching 61 defects again, with three times the random moves, found a lower state at 7 of their 183 stable charges (4%).", "definitions": "Q is the mass-weighted distance along the straight line from the higher charge's minimum (x = 0) to the lower's (x = 1). A charge's relaxation energy is its energy at the other's structure above its own minimum. Its phonon energy is from the cell's curvature along Q about that minimum, and its Huang–Rhys factor counts the phonons in its relaxation. A barrier on the curves is the least classical energy at which the two states meet, with the carrier at its band's edge. Tunnelling or a crossing off the line can make a real activation energy far lower, and a repulsive centre's field adds to it. Marcus's is (released − λ)²/4λ, for the mean relaxation energy λ, where the two are within twofold. A capture is inverted if it releases more than the final charge's relaxation energy. Light's energies are vertical ones, between the level and that band's edge. They're given where they lie in the gap and both charges keep the carrier on the defect, and don't show that it glows. A width is at half height, for a Gaussian. It takes one vibration along the line for all those in the cell, and so is narrower than they would give wherever soft and stiff ones both take part. A cross-section is for direct capture by many phonons alone, into one final structure, and is the coefficient over √(3kT/m), with the density-of-states mass. It leaves out capture through excited or hydrogen-like states, other vibrations, Auger capture and light, so a real one can be far larger. The carrier is taken to be in its band, though many oxides trap holes by themselves. A host's atom between the sites, with an empty site beside it, has sometimes just swung aside by about 1 Å, with its bonds whole. A small v is a vacancy.", "notes_with_values_in_HSE06_unless_they_name_another_method": ["Some of these results are doubtful; see the notes after them."], "band_gap_eV": {"HSE06": 5.29, "DD-r²SCAN": 5.59, "HISS": 6.02, "r²SCAN": 4.36}, "level_above_valence_band_eV": {"HSE06": 5.2, "DD-r²SCAN": 5.44, "HISS": 5.82, "r²SCAN": 4.61}, "distance_between_the_minima_u½Å": {"HSE06": 0.41, "DD-r²SCAN": 0.4, "HISS": 0.44, "r²SCAN": 0.37}, "longest_move_of_an_atom_Å": {"HSE06": 0.04, "DD-r²SCAN": 0.04, "HISS": 0.04, "r²SCAN": 0.03}, "states": [{"charge": -1, "net_spin_μB": 1, "structure_in_HSE06": "One Ge lies on a 4-fold site of C, with 5 C at 1.80 to 2.07 Å. One C lies 0.68 Å from a 4-fold site of C, with 3 C at 1.33 to 1.40 Å. Those two atoms are 2.43 Å apart. Of the host's other atoms, these have drawn apart: C–C from 1.54 to 2.17 Å and C–C from 1.54 to 2.38 Å.", "relaxation_energy_eV": {"HSE06": 0.07, "DD-r²SCAN": 0.08, "HISS": 0.08, "r²SCAN": 0.07}, "phonon_energy_meV": {"HSE06": 61, "DD-r²SCAN": 62, "HISS": 59, "r²SCAN": 64}, "Huang_Rhys_factor": {"HSE06": 1.2, "DD-r²SCAN": 1.2, "HISS": 1.4, "r²SCAN": 1.0}}, {"charge": -2, "net_spin_μB": 0, "structure_in_HSE06": "One Ge lies 0.30 Å from a 4-fold site of C, with 5 C at 1.80 to 2.04 Å. One C lies 0.68 Å from a 4-fold site of C, with 3 C at 1.33 to 1.38 Å. Those two atoms are 2.40 Å apart. Of the host's other atoms, these have drawn apart: C–C from 1.54 to 2.17 Å and C–C from 1.54 to 2.37 Å.", "relaxation_energy_eV": {"HSE06": 0.07, "DD-r²SCAN": 0.07, "HISS": 0.08, "r²SCAN": 0.06}, "phonon_energy_meV": {"HSE06": 60, "DD-r²SCAN": 61, "HISS": 59, "r²SCAN": 63}, "Huang_Rhys_factor": {"HSE06": 1.2, "DD-r²SCAN": 1.2, "HISS": 1.3, "r²SCAN": 1.0}}], "electron_capture": {"reaction": "Ge_C–C_i(-1) + e⁻ → Ge_C–C_i(-2)", "centre": "repulsive", "energy_released_eV": {"HSE06": 0.1, "DD-r²SCAN": 0.14, "HISS": 0.2, "r²SCAN": -0.26}, "barrier_on_the_curves_eV": {"HSE06": 0.0, "DD-r²SCAN": 0.02, "HISS": 0.05}, "Marcus's_barrier_eV": {"HSE06": 0.0, "DD-r²SCAN": 0.02, "HISS": 0.04, "r²SCAN": 0.39}, "emitted_light_eV": {"DD-r²SCAN": 0.07, "HISS": 0.12}, "absorbed_light_that_frees_the_carrier_eV": {"HSE06": 0.17, "DD-r²SCAN": 0.22, "HISS": 0.28}, "direct_multiphonon_cross_section_at_300_K_cm²": {"HSE06": 1.1e-19, "DD-r²SCAN": 1.1e-19, "HISS": 9.4e-20, "r²SCAN": 1.5e-24}, "its_range_among_the_hybrids_in_decades": 0.1, "in_HSE06": {"coupling_eV_per_u½Å": 0.016, "coupling_taken_at": "Ge_C–C_i(-2)", "Sommerfeld_factor_at_300_K": 0.00065, "coefficient_at_300_K_cm³_per_s": 1.9e-12, "cross_section_cm²": {"150 K": 1.2e-20, "450 K": 3e-19}, "its_activation_energy_near_300_K_eV": 0.07}}, "hole_capture": {"reaction": "Ge_C–C_i(-2) + h⁺ → Ge_C–C_i(-1)", "centre": "attractive", "energy_released_eV": {"HSE06": 5.2, "DD-r²SCAN": 5.44, "HISS": 5.82, "r²SCAN": 4.61}, "barrier_on_the_curves_eV": {"HSE06": "over 2.5", "DD-r²SCAN": "over 2.5", "HISS": "over 2.5", "r²SCAN": "over 2.5"}, "Marcus's_barrier_eV": {"HSE06": "over 2.5", "DD-r²SCAN": "over 2.5", "HISS": "over 2.5", "r²SCAN": "over 2.5"}, "emitted_light_eV": {"HSE06": 5.12, "DD-r²SCAN": 5.37, "HISS": 5.74}, "its_width_at_0_K_eV": {"HSE06": 0.16, "DD-r²SCAN": 0.16, "HISS": 0.16}, "absorbed_light_that_frees_the_carrier_eV": {"HSE06": 5.27, "DD-r²SCAN": 5.52, "HISS": 5.9}, "doubts_on_the_cross_section": "In HSE06 the capture releases over three times its relaxation energy, where one vibration gives far too little, and other routes usually take over. An attractive centre often captures much faster through its hydrogen-like states.", "direct_multiphonon_cross_section_at_300_K_cm²": {"HSE06": "under 1e-24", "DD-r²SCAN": "under 1e-24", "HISS": "under 1e-24", "r²SCAN": "under 1e-24"}, "in_HSE06": {"coupling_eV_per_u½Å": 0.011, "coupling_taken_at": "Ge_C–C_i(-1)", "Sommerfeld_factor_at_300_K": 32.0}}, "agreement_between_methods": {"the_level_lies": {"in the gap's upper half": "HSE06, DD-r²SCAN and HISS", "outside the gap": "r²SCAN"}, "the_lower_barrier_on_the_curves_is": {"the electron's": "HSE06, DD-r²SCAN, HISS and r²SCAN"}, "the_electron's_capture_is": {"inverted": "HSE06, DD-r²SCAN and HISS", "not inverted": "r²SCAN"}, "the_hole's_capture_is": {"inverted": "HSE06, DD-r²SCAN, HISS and r²SCAN"}, "range_of_λ_among_the_hybrids_as_percent_of_its_mean": 9}, "atoms_in_HSE06": {"orbital_that_takes_the_carrier": "By Löwdin's projections at x = 0.5 and one k-point, which can make like atoms differ, it has 64% on C1 (mostly p), and 4% on the half of the atoms that is furthest from the defect.", "bonds_and_near_distances_that_change_most_Å_from_-1_to_-2": ["C2–Ge1 2.066 → 2.041", "C7–Ge1 1.904 → 1.928", "C11–C9 1.560 → 1.574", "C10–C12 1.560 → 1.574", "C4–C1 1.398 → 1.384", "C8–C3 1.511 → 1.499"], "columns": "atom | place at x = 0, in Å from the defect's middle | move to x = 1, in Å | moments at x = 0 and 1, in μB", "nearest_atoms": ["Ge1 | 0.82 0.35 0.82 | -0.03 0.00 -0.03 | 0.01 0.00", "C1 | -0.82 -0.35 -0.82 | 0.00 0.00 0.00 | 0.47 0.00", "C2 | -0.58 0.93 -0.58 | -0.01 0.00 -0.01 | 0.05 0.00", "C3 | -1.75 -0.78 -1.75 | 0.00 0.00 0.00 | 0.05 0.00", "C4 | 0.03 -1.06 0.03 | -0.01 0.00 -0.01 | 0.04 0.00", "C5 | -0.04 1.37 2.03 | 0.00 0.00 0.00 | 0.00 0.00", "C6 | 2.03 1.37 -0.04 | 0.00 0.00 0.00 | 0.00 0.00", "C7 | 1.96 -0.66 1.96 | -0.01 0.00 -0.01 | 0.00 0.00", "C8 | -0.80 -1.56 -2.62 | -0.01 0.00 0.00 | 0.03 0.00", "C9 | 0.98 0.34 -2.52 | -0.01 0.00 0.02 | 0.01 0.00", "C10 | -2.52 0.34 0.98 | 0.02 0.00 -0.01 | 0.01 0.00", "C11 | 1.89 1.22 -3.44 | 0.00 0.00 0.01 | 0.00 0.00", "C12 | -3.44 1.22 1.89 | 0.01 0.00 0.00 | 0.00 0.00"]}, "curves_in_HSE06": {"columns": "x | Q in u½Å | the cell's energy in eV above its own minimum, of Ge_C–C_i(-1) | of Ge_C–C_i(-2). Brackets mark a point that the curve leaves out, as one charge's electrons are changing their state there or before it, and a dash one that wasn't obtained.", "points": ["-6.00 | -2.45 | 2.598 | 3.405", "-4.39 | -1.79 | 1.398 | 2.032", "-2.87 | -1.17 | 0.598 | 1.051", "-1.38 | -0.56 | 0.139 | 0.401", "0.00 | 0.00 | 0.000 | 0.071", "0.25 | 0.10 | 0.005 | 0.040", "0.50 | 0.20 | 0.018 | 0.018", "0.75 | 0.31 | 0.042 | 0.004", "1.00 | 0.41 | 0.074 | 0.000", "2.40 | 0.98 | 0.428 | 0.141", "3.88 | 1.58 | 1.125 | 0.603", "5.37 | 2.19 | 2.174 | 1.404", "6.93 | 2.82 | 3.641 | 2.605"]}, "host_crystal": {"primitive_cell_Å": ["0.0000 1.7799 -1.7799", "-1.7799 -1.7799 0.0000", "0.0000 1.7799 1.7799"], "supercell_matrix": [[-3, 0, 3], [-3, 0, -3], [-3, -6, -3]], "nearest_image_Å": 10.7, "means_over_directions_in_r²SCAN": {"optical_permittivity": 5.78, "static_permittivity": 5.78}, "masses_of_one_band_and_valley_in_HSE06": {"electron": {"density_of_states": 0.48, "harmonic_mean": 0.37}, "hole": {"density_of_states": 0.61, "harmonic_mean": 0.33}}}, "notes_on_the_results": {"notes_with_values_in_HSE06_unless_they_name_another_method": ["This Ge_C–C_i(-2) lies 1.02 eV above the lowest that was found at that charge, and so is metastable. The level between the two charges' lowest states is at 4.18 eV from the valence band's edge.", "In r²SCAN the level lies outside the gap, so one of the two charges would give up its carrier to a band."]}, "run_times": ["HSE06 relaxation and search for lower electronic states in our DFT code, 4 runs (217 atoms): 23 to 25 s each on one H100.", "HSE06 in our DFT code: both charges' relaxations, the points of both curves, and the searches for lower electronic states (217 atoms): 153 s on one H100.", "HSE06 relaxation of the perfect supercell, and band edges in the primitive cell, in our DFT code (216 atoms): 9 s on one H200.", "HSE06 electron–phonon couplings with the band edges in our DFT code (217 atoms): 112 s on one H100.", "DD-r²SCAN in our DFT code: both charges' relaxations, the points of both curves, and the searches for lower electronic states (217 atoms): 188 s on one H100.", "DD-r²SCAN relaxation of the perfect supercell, and band edges in the primitive cell, in our DFT code (216 atoms): 15 s on one H200.", "HISS in our DFT code: both charges' relaxations, the points of both curves, and the searches for lower electronic states (217 atoms): 211 s on one H100.", "HISS relaxation of the perfect supercell, and band edges in the primitive cell, in our DFT code (216 atoms): 27 s on one H200.", "r²SCAN in our DFT code: both charges' relaxations, the points of both curves, and the searches for lower electronic states (217 atoms): 905 s on 32 vCPUs (Intel Xeon 6975P-C).", "r²SCAN relaxation of the perfect supercell, and band edges in the primitive cell, in our DFT code (216 atoms): 27 s on 32 vCPUs (Intel Xeon)."]}